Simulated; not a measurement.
{"property": "core-level binding energies and their shifts (XPS)", "molecule": "tBuOH", "molecule_name": "tert-butanol", "structure_from": "One conformer of a single free molecule, which r²SCAN+rVV10 in our DFT code relaxed from the learned potential OrbMol's. Some such vapours are largely dimers, and some of these compounds may never have been made.", "series": ["Core levels of water and the alcohols, ROH, as free molecules, changing the group R"], "definition": "A binding energy is the energy that takes one electron out of that atom's core shell, with the other electrons relaxed and the nuclei held, as in the main line of an X-ray photoelectron spectrum (XPS). It counts from the vacuum level. A shift is this line less the other, so that a positive one is a higher binding energy. Its initial-state part is the change in the depth of the shell's Kohn–Sham level without a hole, and its final-state part is the rest, which is negative where the hole is better screened. Satellites, multiplets and vibrations are left out.", "method": "Plane-wave PAW DFT in VASP 6.6.1, in r²SCAN, HSE06, RPBE and PBEsol, all on that one structure, with a cutoff of 450 eV, real-space projectors, Gaussian smearing of 0.05 eV and a cube 15 Å wide, with the Coulomb kernel cut off. The PAW files are C, O and H. Each energy is the difference of two self-consistent total energies, with and without the hole (ΔSCF). The hole is spherical and has no spin, and the rest of the core is frozen. The runs have no spin. The electron leaves the molecule. With a hole the bands' fillings are held, with few or no empty bands, so VASP's warnings of too few bands and of their order are expected. The energy is minimised until a step gains under 3 meV, or for at most 40 steps (twice, if those still gain over 30), in PBEsol from the ground state's orbitals, and then in each other functional from the last one's. That aims at the state which grows out of the ground state, though where the hole pulls an empty level down, electrons can drift into it. Charges are Bader's, from critic2, and count the hole's own. They're only a rough guide to a shift, since a hole makes its atom's basin swell, and the border between two atoms of one element moves easily.", "scale": "The calculation gives only differences, so each functional is made to match one measured line of each element, which no shift depends on: C 1s at 290.84 eV in CH4 gas (as given by Wang and Chong, 2025); O 1s at 539.9 eV in H2O gas (as given by Ozaki et al., 2016).", "known_errors": "Our lab check was on free molecules. r²SCAN missed 90 measured shifts between two gases or two atoms of one by 0.14 eV on average, or 7% of their mean size (HSE06 by 0.16 eV, RPBE by 0.21 eV and PBEsol by 0.17 eV), and by 0.8 at most, and had the right sign in 86 of the 86 of 0.2 eV or more. That met our own marks. On the molecules by which we chose the PAW files, r²SCAN's shifts differed on average from those of all-electron PySCF, whose whole core relaxes, by 0.05 eV for C (1%; 10 molecules; 0.03 eV in the final-state part alone) and 0.03 eV for O (2%; 8 molecules; 0.05 eV in the final-state part alone). A line also depends on its structure: bonds 0.02 Å shorter moved one molecule's Hf 4f by 0.22 eV.", "second_code": "PySCF repeated the shifts on the same structures, also with a spherical hole that has no spin, but always in the line's own shell, and with the whole core relaxed. Its r²SCAN has all electrons, scalar relativity (X2C), and Dyall's triple-zeta basis, with its core functions on the hole's atom. That missed 84 of our check's measured shifts by 0.14 eV on average, or 7%, where VASP's r²SCAN missed them by 0.13. Its CCSD(T) correlates the valence of a Hartree–Fock state, in which our own script holds the hole as a fixed potential. It has no relativity, and def2-TZVP, which is uncontracted on the hole's atom. That missed 59 of our check's measured shifts by 0.07 eV on average, or 3%, where VASP's r²SCAN missed them by 0.10.", "lines": [{"line": "C 1s", "atom": "C1", "which_is": "C bonded to 3 H and C", "atoms_like_it_with_itself": 3, "bond_lengths_ang": {"H": [1.09, 1.09, 1.09], "C": [1.53]}, "binding_energy_eV": {"r²SCAN": 290.52, "HSE06": 290.54, "RPBE": 290.49, "PBEsol": 290.55}, "shifts": [{"from": "free CH4's C bonded to 4 H", "eV": {"r²SCAN": -0.32, "HSE06": -0.3, "RPBE": -0.36, "PBEsol": -0.29}, "initial-state_part_in_r²SCAN_eV": 0.29, "final-state_part_in_r²SCAN_eV": -0.61}], "that_shift_in_PySCF": {"eV": {"r²SCAN": -0.33, "CCSD(T)": -0.28}}, "in_r²SCAN": {"bader_charge_without_and_with_the_hole_e": [0.02, -1.1], "range_of_the_like_atoms'_initial-state_shifts_from_this_one_eV": [-0.14, 0.0]}}, {"line": "C 1s", "atom": "C2", "which_is": "C bonded to O and 3 C", "atoms_like_it_with_itself": 1, "bond_lengths_ang": {"O": [1.44], "C": [1.52, 1.53, 1.53]}, "binding_energy_eV": {"r²SCAN": 292.21, "HSE06": 292.28, "RPBE": 292.13, "PBEsol": 292.31}, "shifts": [{"from": "free CH4's C bonded to 4 H", "eV": {"r²SCAN": 1.36, "HSE06": 1.44, "RPBE": 1.29, "PBEsol": 1.47}, "initial-state_part_in_r²SCAN_eV": 2.21, "final-state_part_in_r²SCAN_eV": -0.85}], "that_shift_in_PySCF": {"eV": {"r²SCAN": 1.33, "CCSD(T)": 1.27}}, "in_r²SCAN": {"bader_charge_without_and_with_the_hole_e": [0.56, -0.56]}}, {"line": "O 1s", "atom": "O3", "which_is": "O bonded to H and C", "atoms_like_it_with_itself": 1, "bond_lengths_ang": {"H": [0.96], "C": [1.44]}, "binding_energy_eV": {"r²SCAN": 538.28, "HSE06": 538.27, "RPBE": 538.23, "PBEsol": 538.34}, "shifts": [{"from": "free H2O's O bonded to 2 H", "eV": {"r²SCAN": -1.62, "HSE06": -1.63, "RPBE": -1.67, "PBEsol": -1.56}, "initial-state_part_in_r²SCAN_eV": -0.33, "final-state_part_in_r²SCAN_eV": -1.29}], "that_shift_in_PySCF": {"eV": {"r²SCAN": -1.6, "CCSD(T)": -1.46}}, "in_r²SCAN": {"bader_charge_without_and_with_the_hole_e": [-1.18, -0.7]}}], "agreement_of_the_functionals": {"shifts_whose_sign_they_agree_on": 3, "shifts_whose_sign_they_disagree_on": 0, "their_mean_span": "0.12 eV, or 11% of the shifts' mean size"}, "structure": {"about": "In Å. The atoms with lines are numbered.", "atoms": ["C1 0.00 0.00 0.00", "C2 0.42 0.78 -1.24", "O3 -0.41 0.40 -2.35", "C 0.16 2.27 -1.06", "C 1.88 0.52 -1.58", "H 0.75 2.66 -0.23", "H -0.90 2.44 -0.85", "H 0.43 2.81 -1.97", "H -1.06 0.17 0.21", "H 0.15 -1.07 -0.15", "H 0.59 0.30 0.87", "H 2.05 -0.55 -1.75", "H 2.16 1.06 -2.49", "H 2.54 0.84 -0.77", "H -0.28 -0.54 -2.51"]}, "run_times": ["a molecule's ground state and core hole in PySCF, in r²SCAN, 3 runs (15 atoms): 143 to 185 s each on 16 vCPUs (AMD EPYC, Intel Xeon).", "a molecule's ground state and core hole in PySCF, in CCSD(T), 3 runs (15 atoms): 598 to 1,005 s each on 16 vCPUs (Intel Xeon)."]}